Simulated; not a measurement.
{"formula": "C12H12CdN12", "space_group": "P-1", "property": "surface energy and band edges", "of": {"face": "(1 0 1)", "termination": "half a plane of N, with C at 0.31 Å, half a plane of N at 0.49 Å and C at 0.64 Å beneath it as cut"}, "method": {"name": "r²SCAN+rVV10 on a slab, with HSE06 for the band edges that are marked so", "program": "dft", "known_error": "In our tests on ten faces, ionisation energies were on average 0.4 eV off in HSE06 and 0.8 in r²SCAN, and up to 1.1 and 1.7 too low (MgO), and seven faces' affinities 0.3 and 0.4 eV off on average, and up to 0.9 and 1.2; the surface energy is untested."}, "notes": ["The band edges are the crystal's own, and leave out the face's states in the gap.", "Layers, chains or molecules can stay where the learned potential left them, with forces under the limit, so the outer atoms' moves are unsure.", "The cut isn't flat, but goes round some atoms.", "The cut breaks no bond between nearest neighbours.", "The slab is bare and stoichiometric. A learned potential (PET-OMat) chose its cut and starting positions, from which r²SCAN+rVV10 relaxed it, with its middle held. A reconstruction may have been missed.", "The remaining notes are on the crystal's structure and ground state.", "The gap in r²SCAN+rVV10 is typically 20 to 30% too narrow, by our tests."], "values": {"surface_energy_J_per_m2": 0.15, "cleavage_energy_meV_per_A2": 18.2, "ionisation_energy_eV": 6.61, "electron_affinity_eV": 1.94, "ionisation_energy_hse06_eV": 7.17, "electron_affinity_hse06_eV": 1.46, "gap_at_face_eV": 4.38, "filled_surface_states_above_valence_top_eV": 0.29, "tensile_surface_stress_averaged_over_directions_N_per_m": 0.1, "outer_atoms_move_out_from_slab_middle_A": {"N": -0.14}}, "structure": {"cell": {"a": 6.346, "b": 7.591, "c": 9.673, "alpha": 104.85, "beta": 96.82, "gamma": 112.52}, "sites": [["Cd", "1a", 0, 0, 0], ["C", "2i", 0.0894, 0.9549, 0.6599], ["C", "2i", 0.2603, 0.7325, 0.141], ["C", "2i", 0.2631, 0.8249, 0.7725], ["C", "2i", 0.3451, 0.4634, 0.1319], ["C", "2i", 0.4006, 0.5253, 0.5219], ["C", "2i", 0.4911, 0.7524, 0.5893], ["N", "2i", 0.1165, 0.9112, 0.7866], ["N", "2i", 0.1872, 0.836, 0.1018], ["N", "2i", 0.2082, 0.8986, 0.5689], ["N", "2i", 0.3521, 0.3076, 0.0841], ["N", "2i", 0.3186, 0.8164, 0.643], ["N", "2i", 0.3483, 0.6341, 0.2], ["H", "2i", 0.0172, 0.9699, 0.3645], ["H", "2i", 0.2549, 0.4684, 0.4252], ["H", "2i", 0.3357, 0.7742, 0.8527], ["H", "2i", 0.3327, 0.4517, 0.6012], ["H", "2i", 0.3612, 0.1899, 0.3159], ["H", "2i", 0.4522, 0.172, 0.4903]], "relaxed_in": "r²SCAN+rVV10", "starting_structure": "a measured one from the Crystallography Open Database", "slab": {"atoms": 185, "thickness_A": 21.8, "surface_cell": {"a": 7.59, "b": 12.18, "gamma": 90.2}}}, "ground_state": {"method": "r²SCAN+rVV10", "program": "dft", "energy_above_hull_meV_per_atom": 231, "magnetic_order": "none"}, "notes_on_the_results": {"notes": ["The remaining notes are on the crystal's structure and ground state.", "Its volume ends 6% smaller than in the measured structure from which it began. The calculation leaves out thermal and zero-point expansion."]}, "run_times": {"this_property": ["The learned potential PET-OMat, first guess at the structure, which DFT may not use (37 atoms): 19 s on 4 vCPUs (AMD EPYC).", "The learned potential PET-OMat, screening and relaxations of candidate slabs, 4 runs: from 2.1 min (at most 128 atoms, 1 face) to 13 min (at most 128 atoms, 13 faces) on 16 vCPUs (Intel Xeon), summing to 27 min.", "r²SCAN+rVV10 relaxation in a fixed cell, 6 runs (cell with vacuum): from 40 s (74 atoms, 9 k-points, 11 steps) to 4.8 min (111 atoms, 9 k-points, 19 steps) on 16 vCPUs, summing to 16 min.", "r²SCAN+rVV10 single point, 13 runs: from 12 s (37 atoms, 36 k-points) to 1.7 min (111 atoms, 12 k-points, cell with vacuum) on 16 vCPUs (Intel Xeon), summing to 8.6 min.", "r²SCAN+rVV10 single point with band energies, 5 runs: from 7 s (37 atoms, 24 k-points, bands at 1 k-point) to 3.2 min (185 atoms, 6 k-points, bands at 17 k-points, cell with vacuum) on 16 vCPUs (Intel Xeon), summing to 7.8 min.", "HSE06 single point with band energies (37 atoms, 18 k-points, bands at 3 k-points): 38 s on 16 vCPUs (AMD EPYC).", "HSE06 single point, 3 runs (cell with vacuum): from 38 s (74 atoms, 4 k-points) to 2.6 min (111 atoms, 4 k-points) on 16 vCPUs (Intel Xeon), summing to 4.2 min.", "Together these used 17 vCPU-hours.", "These runs were for 3 cuts of its faces together."]}}